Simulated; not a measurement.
{"formula": "YPt2Zn9", "space_group": "I4_1/amd", "property": "orbital make-up of the electronic states", "method": {"name": "r²SCAN, with Löwdin's projections of the states", "program": "our DFT code", "known_error": "In our tests on 61 crystals, our DFT code and VASP agreed within 0.05 eV on a centre and 1 point on a share nine times in ten, but another choice of orbitals often changes a share by 10 to 60% of itself, and typically moves a centre by 0.1 eV, or by 0.3 for an early metal's d and 0.7 for a metal's p."}, "notes": ["Our DFT code projects the states on free atoms' orbitals, made orthogonal by Löwdin's method, and our own script averages over energy, so counts and shares are approximate.", "A shell's centre is the mean energy of the middle 80% of its filled states, over all its element's atoms, and its marks are the means around their 10% and 90% points. Its count includes its share of the bonds, so a formally empty shell has one too.", "In our tests against measurement (in arXiv:1505.05245 and arXiv:2007.11150), r²SCAN put the d states of Zn and Cd 1.6 to 3.2 eV too high.", "Energies are from the Fermi level, and states are counted down to −12 eV, or −17 for Y 4d and Zn 3d. A shell may have gaps between its marks, so its centre is a mean and needn't be a level. Weight in a distant band can pull a mark far out, and the centre too.", "Densities of states are of both spins, and are converged to about 5%, except beside narrow peaks and in dips. Those at the Fermi level are averaged over about 0.1 eV, so beside a steep edge they take in its tail.", "The d shell of Y is wide enough to take in part of the neighbours' states, so its weight in the filled states and at the Fermi level can be too high.", "These states are calculated without spin–orbit coupling, which would split Pt 5d."], "caution": "Some of these results are doubtful; see the notes after them.", "structure": {"origin_choice": 2, "cell": {"a": 10.449, "c": 6.845}, "sites": [["Y", "4a", 0, 0.75, 0.125], ["Pt", "8d", 0, 0, 0.5], ["Zn", "4b", 0, 0.25, 0.375], ["Zn", "32i", 0.121, 0.0428, 0.1755]], "relaxed_in": "r²SCAN", "starting_structure": "a calculated one from the Alexandria database"}, "values": {"filled_shells": {"Y 4d": {"electrons_per_atom": 2.7, "centre_eV": -2.21, "lower_mark_eV": -6.7, "upper_mark_eV": -0.2}, "Pt 5d": {"electrons_per_atom": 9.4, "centre_eV": -3.54, "lower_mark_eV": -6.1, "upper_mark_eV": -2.0}, "Zn 3d": {"electrons_per_atom": 10.0, "centre_eV": -7.53, "lower_mark_eV": -8.2, "upper_mark_eV": -6.9}}, "states_at_the_fermi_level_per_eV_per_atom": 0.43, "mean_states_per_eV_per_atom_in_ranges_from_the_fermi_level": {"−1.5 to 0 eV": 0.37, "−0.3 to 0 eV": 0.52, "0 to 0.3 eV": 0.34, "0 to 1.5 eV": 0.26}, "shares_at_the_fermi_level_percent": {"Y 4d": 22, "Pt 5d": 11, "Zn 3d": 2, "the rest": 65}, "states_at_the_fermi_level_per_eV_per_atom_of_its_element": {"Y 4d": 1.15, "Pt 5d": 0.28, "Zn 3d": 0.01}}, "ground_state": {"method": "r²SCAN", "program": "our DFT code", "energy_above_hull_meV_per_atom": 22, "magnetic_order": "none"}, "notes_on_the_results": {"notes": ["Within 1.5 eV of the Fermi level the density of states, per eV and atom and averaged over about 0.1 eV, is highest (0.54) at −0.20 eV. It stays above half of that from −1.53 to +0.42 eV, which reaches beyond those 1.5 eV. Within 1.5 eV of the Fermi level it is lowest (0.20) at +0.70 eV.", "The rest of the states lies in shells that aren't named, such as most elements' outer s, or in no orbital, as between the atoms. At the Fermi level it is so large that the named shells are a poor description. Most metals' empty p shells aren't projected on, so their neighbours' counts and shares take in part of that weight."]}, "run_times": {"this_property": ["Our DFT code, r²SCAN single point with density of states (24 atoms, 6×6×6 k-mesh, 12×12×12 k-mesh for the density of states): 2.2 min on 16 vCPUs (Intel Xeon)."]}}